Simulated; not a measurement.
{"formula": "Ba2MgRh4Sb3", "space_group": "P-4m2", "property": "orbital make-up of the electronic states", "method": {"name": "r²SCAN, with Löwdin's projections of the states", "program": "our DFT code", "known_error": "In our tests on 61 crystals, our DFT code and VASP agreed within 0.05 eV on a centre and 1 point on a share nine times in ten, but another choice of orbitals often changes a share by 10 to 60% of itself, and typically moves a centre by 0.1 eV, or by 0.3 for an early metal's d and 0.7 for a metal's p."}, "notes": ["Our DFT code projects the states on free atoms' orbitals, made orthogonal by Löwdin's method, and our own script averages over energy, so counts and shares are approximate.", "A shell's centre is the mean energy of the middle 80% of its filled states, over all its element's atoms, and its marks are the means around their 10% and 90% points. Its count includes its share of the bonds, so a formally empty shell has one too.", "Energies are from the Fermi level, and states are counted down to −12 eV, or −17 for Ba 5p, Sb 5s and Sb 5p. A shell may have gaps between its marks, so its centre is a mean and needn't be a level. Weight in a distant band can pull a mark far out, and the centre too.", "Densities of states are of both spins, and are converged to about 5%, except beside narrow peaks and in dips. Those at the Fermi level are averaged over about 0.1 eV, so beside a steep edge they take in its tail.", "The rest of the states lies in shells that aren't named, such as most elements' outer s, or in no orbital, as between the atoms. Most metals' empty p shells aren't projected on, so their neighbours' counts and shares take in part of that weight.", "The empty d shell of Ba is projected on for the shares, and not for the counts.", "The d shell of Ba is wide enough to take in part of the neighbours' states, so its weight at the Fermi level can be too high.", "These states are calculated without spin–orbit coupling, which would split Ba 5p and Sb 5p.", "The remaining notes are on the crystal's structure and ground state.", "The magnetic orders were compared without spin–orbit coupling, which is strong on Rh, and can change which is lowest."], "caution": "The crystal's structure or ground state is in some doubt; see the notes after the results.", "structure": {"cell": {"a": 4.556, "c": 10.964}, "sites": [["Ba", "2g", 0, 0.5, 0.2497], ["Mg", "1a", 0, 0, 0], ["Rh", "1c", 0.5, 0.5, 0.5], ["Rh", "1d", 0, 0, 0.5], ["Rh", "2g", 0, 0.5, 0.8714], ["Sb", "1b", 0.5, 0.5, 0], ["Sb", "2g", 0, 0.5, 0.6252]], "relaxed_in": "r²SCAN", "starting_structure": "a calculated one from the Alexandria database"}, "values": {"filled_shells": {"Ba 5p": {"electrons_per_atom": 6.0, "centre_eV": -13.32, "lower_mark_eV": -13.5, "upper_mark_eV": -12.2}, "Rh 4d": {"electrons_per_atom": 8.7, "centre_eV": -2.25, "lower_mark_eV": -4.0, "upper_mark_eV": -1.0}, "Sb 5s": {"electrons_per_atom": 1.6, "centre_eV": -9.91, "lower_mark_eV": -10.7, "upper_mark_eV": -6.3}, "Sb 5p": {"electrons_per_atom": 3.7, "centre_eV": -3.5, "lower_mark_eV": -5.0, "upper_mark_eV": -0.7}}, "states_at_the_fermi_level_per_eV_per_atom": 0.7, "mean_states_per_eV_per_atom_in_ranges_from_the_fermi_level": {"−1.5 to 0 eV": 0.64, "−0.3 to 0 eV": 0.69, "0 to 0.3 eV": 0.67, "0 to 1.5 eV": 0.51}, "shares_at_the_fermi_level_percent": {"Rh 4d": 45, "Sb 5p": 26, "Ba 5d": 18, "Sb 5s": 2, "the rest": 9}, "states_at_the_fermi_level_per_eV_per_atom_of_its_element": {"Ba 5d": 0.62, "Rh 4d": 0.79, "Sb 5s": 0.04, "Sb 5p": 0.62}}, "ground_state": {"method": "r²SCAN", "program": "our DFT code", "energy_above_hull_meV_per_atom": 79, "magnetic_order": "ferromagnetic", "kind_of_order_is_decided_in_this_method": false}, "notes_on_the_results": {"notes": ["Within 1.5 eV of the Fermi level the density of states, per eV and atom and averaged over about 0.1 eV, is highest (1.26) at the lower end of that range. Within 1.5 eV of the Fermi level it is lowest (0.35) at the upper end of that range.", "The remaining notes are on the crystal's structure and ground state.", "The magnetic order is undecided, since the lowest states are too close to rank with confidence. DFT often gives a metal weak moments that the real one lacks, so this one's may not be real."]}, "run_times": {"this_property": ["Our DFT code, r²SCAN single point with density of states, 2 runs (10 atoms, 256 k-points, 1,350-point k-mesh for the density of states, spin-polarised): 76 s to 1.9 min each on 16 vCPUs (AMD EPYC).", "Of these, the runs added for the analysis of the shells (methods run: r²SCAN) used 30 vCPU-minutes.", "Of these, the runs added for the analysis of the Fermi level (methods run: r²SCAN) used 20 vCPU-minutes.", "A calculation may also rest on runs that weren't added for it."]}}